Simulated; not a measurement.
{"formula": "TaCrGaC", "space_group": "P6_3mc", "property": "relaxed structure and formation energy", "method": {"name": "r²SCAN", "program": "dft", "known_error": "On magnetic metals in our tests, it missed measured formation enthalpies by 0.08 eV per atom and volumes by 2% on average. Its competing phases and elements may have used any of our builds. Put on one zero, their energies agreed within 0.13 meV per atom in nine of ten, but about one magnetic run in fifty ended in another state."}, "notes": ["A learned potential took the relaxation's first steps, and DFT finished it. No distortion of lower symmetry was looked for, except any that an order of spins or orbitals brings, so the crystal may be unstable against one.", "The values with spin–orbit coupling rest on a further run, with no atom moved and the spins started along c. All the others leave it out.", "The hull is built from a list of measured and predicted phases of these elements, in the same method. Most of those were relaxed by a learned potential and then loosely by DFT, which in a few left the potential's cell as it was.", "In our tests the cohesive energies of 22 transition metals missed by 0.4 eV per atom on average, and a compound carries its elements' errors in proportion.", "The states at the Fermi level are averaged over about 0.1 eV.", "The formation energy is relative to bcc Ta, antiferromagnetic bcc Cr, α-Ga and graphite.", "Our list of phases has no other structure of this formula, so none was compared.", "r²SCAN puts the magnetic metals Cr, Fe and Co too low in energy beside many of their compounds, so one that has been made can seem unstable, most of all where that element is among its competing phases. In our tests, the formation energies of CoSb, Co₂P, Zr₂Co, HfCo₂, FeGe, FeSi and Cr₃Si lay about 0.1 to 0.2 eV per atom above measured ones, but those of Pt's alloys with Cr or Fe (CrPt₃, FePt, FePt₃ and Fe₃Pt) lay about as far below.", "r²SCAN can give a metal moments that are too large, or that the real one lacks, and can choose the wrong order."], "structure": {"cell": {"a": 3.054, "c": 13.069}, "sites": [["Ta", "2b", "1/3", "2/3", 0], ["Cr", "2b", "1/3", "2/3", 0.3272], ["Ga", "2b", "1/3", "2/3", 0.6683], ["C", "2a", 0, 0, 0.4001]], "relaxed_in": "r²SCAN", "before_relaxation": {"source": "a calculated one from the Open Quantum Materials Database", "space_group": "P6_3mc", "cell": {"a": 3.045, "c": 12.85}, "sites": [["Ta", "2b", "1/3", "2/3", 0], ["Cr", "2b", "1/3", "2/3", 0.3279], ["Ga", "2b", "1/3", "2/3", 0.6741], ["C", "2a", 0, 0, 0.3998]]}}, "values": {"formation_energy_eV_per_atom": -0.314, "energy_above_hull_meV_per_atom": 93, "cohesive_energy_eV_per_atom": 5.79, "band_gap_eV": 0.0, "states_at_fermi_level_per_eV_per_atom": 0.33, "unenhanced_sommerfeld_coefficient_mJ_per_K2_per_mol_of_atoms": 0.79, "density_g_per_cm3": 9.9, "volume_Å3_per_atom": 13.19, "magnetic_order": "antiferromagnetic", "kind_of_order_is_decided_in_this_method": true, "net_moment_μB_per_formula_unit": 0.0, "formation_energy_with_spin_orbit_eV_per_atom": -0.316, "band_gap_with_spin_orbit_eV": 0.0, "states_at_fermi_level_with_spin_orbit_per_eV_per_atom": 0.33, "dimensions_of_bonding": 3, "is_polar": true, "nearest_neighbours_Å": {"Cr–C": 2.0, "Ta–C": 2.19, "Cr–Ga": 2.72}, "neighbours": {"Ta": "3 C at 2.19 Å, 3 Ga at 2.82 Å, 3 Cr at 2.86 Å and 6 Ta at 3.05 Å", "Cr": "3 C at 2.00 Å, 3 Ga at 2.72 Å, 3 Ta at 2.86 Å and 6 Cr at 3.05 Å", "Ga": "3 Cr at 2.72 Å, 3 Ta at 2.82 Å and 6 Ga at 3.05 Å", "C": "3 Cr at 2.00 Å and 3 Ta at 2.19 Å [CCr₃Ta₃ octahedron, angles 86 to 99°]"}, "lowest_mixture_of_other_formulas": [{"formula": "TaC", "space_group": "Fm-3m", "share_of_atoms": 0.5, "formation_energy_eV_per_atom": -0.688, "structure_is_from": "the Materials Project"}, {"formula": "CrGa", "space_group": "P4/mmm", "share_of_atoms": 0.5, "formation_energy_eV_per_atom": -0.126, "structure_is_by_analogy": true}], "energy_above_that_mixture_meV_per_atom": 93}, "notes_on_the_results": {"notes": ["Through its 3 C, Ta shares edges with 3 Cr, and corners with 6 Ta (Ta–C–Ta 88°) and 3 Cr. Through its 3 C, Cr shares edges with 3 Ta, and corners with 3 Ta and 6 Cr (Cr–C–Cr 99°). That count leaves out Ga."]}, "run_times": {"relaxation_and_ground_state": ["The learned potential PET-OMat, first guess at the structure, which DFT may not use (8 atoms): 13 s on 4 vCPUs (AMD EPYC).", "r²SCAN single point, 10 runs (8 atoms): from 4 s (432 k-points, light settings) to 68 s (1,024 k-points, spin-polarised) on 4 vCPUs, summing to 4.8 min.", "r²SCAN single point, 10 runs (spin-polarised): from 8 s (16 atoms, 288 k-points, light settings) to 32 s (16 atoms, 216 k-points, light settings) on 16 vCPUs, summing to 3.3 min.", "r²SCAN relaxation, 3 runs (spin-polarised): from 9 s (8 atoms, 432 k-points, 5 steps) to 17 s (16 atoms, 180 k-points, 6 steps) on 16 vCPUs (AMD EPYC), summing to 38 s.", "r²SCAN single point with band energies (8 atoms, 1,024 k-points, bands at 244 k-points, spin-polarised): 30 s on 16 vCPUs (AMD EPYC).", "r²SCAN single point with density of states (8 atoms, 300 k-points, 2,400-point k-mesh for the density of states, spin-polarised): 8 s on 16 vCPUs (AMD EPYC).", "r²SCAN+SOC single point with density of states (8 atoms, 300 k-points, 2,400-point k-mesh for the density of states): 26 s on 16 vCPUs (AMD EPYC).", "Together these used 1.7 vCPU-hours."]}}